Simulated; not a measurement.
{"property": "charge levels of a point defect", "host": "wurtzite GaN", "formula": "GaN", "space_group": "P6_3mc", "defect": "Sc on a site of Ga", "symbol": "Sc_Ga", "method": "The defects' values and the gaps are calculated by DFT, and not measured. The main ones are the hybrid HSE06's, with r²SCAN's beside them where those were obtained. The program is the DFT code, a plane-wave PAW code, at 420 eV, with one mean-value k-point in each supercell. In every functional the cell is held at r²SCAN's lattice, and the host's sites and the distances between them are r²SCAN's. At each charge r²SCAN relaxed many starts in the small cell (sites, bonds made or broken, spins and random moves), and the best of those in the main cell. HSE06 then relaxed the best few at the charges that might be stable, with further starts where a carrier might settle on one atom. Charged cells have Kumagai and Oba's correction (Phys. Rev. B 89, 195205), by our own code, with the static permittivity. Band edges are the perfect crystal's in the same functional, a hybrid's from a coarse mesh plus r²SCAN's change to a fine one, and they aren't shifted to the measured gap. As a check of the size, r²SCAN's lowest structures were relaxed again in the large cell. There is no spin–orbit coupling, dispersion term or vibrational energy. Each run's spin is collinear and fixed. Open shells with no net spin were tried only on dangling bonds in a covalent crystal, or where some moments had turned over by themselves. Holes on separate anions were mostly tried only with parallel spins, so their net spin is undecided.", "known_error": "Against 60 measured levels of pairs, most of them in Si and none a deep one in an oxide, this method's HSE06 missed by 0.09 eV on average and by at most 0.42, so close levels or spins may be in the wrong order, and 14 of the 60 came out metastable or at or beyond a band's edge. Against 18 measured binding energies HSE06 missed by 0.21 eV on average and by at most 0.74, nearly always binding too strongly. Other functionals' values weren't checked against measurements. Levels in wide-gap oxides and nitrides are probably less sure, since they move with the share of exact exchange. The large cell moved about 95% of r²SCAN's levels and bindings by 0.09 eV or less, though it tends to move a layered host's further. Searching 61 defects again, with three times the random moves, found a lower state in HSE06 for 5 of them, by 0.2 to 0.5 eV, and at 7 of 183 stable charges.", "definitions": "Each charge has the lowest sites, shape and spin that were found for it, so a level may join states on unlike sites. Levels are thermodynamic. Stable charges, structures and unlabelled values are HSE06's. A level at or just beyond an edge is of a localised state, and may lie inside the real gap, above all where HSE06's is too narrow. Another functional's values are for the same charges, from its own valence band, and may lie outside its own gap. They're left out where no such state was obtained in it, or its lowest isn't counted. A state isn't counted if a carrier has over 30% of its weight spread on the far half of the atoms, so shallow, hydrogen-like levels are missing, and such a donor or acceptor shows as charged across the gap. Nor is one in which the host breaks down at an extreme charge, by joining its anions with more holes than the parts bring or by further atoms leaving their sites, though most that have a milder charge's shape do count, as do most pairs with v_O at +2. Such states weren't searched in full. A state's energy is its cell's less the perfect cell's, with its electrons exchanged at the valence band's top and no reservoir for its atoms. Its nearest atoms are in Å from its middle. An atom's moment is the spin in its share of the cell, which can be a neighbour's dangling bond's. A small v is a vacancy.", "notes_with_values_in_HSE06_unless_they_name_another_method": [], "band_gap_eV": {"HSE06": 3.2, "r2SCAN": 2.35}, "stable_charges_in_HSE06": [0], "charge_transition_levels": [], "states": [{"method": "HSE06", "charge": 0, "stable_for_fermi_levels_eV": [0.0, 3.2], "net_spin_μB": 0, "structure": "One Sc lies on a 4-fold site of Ga, with 4 N at 2.05 to 2.07 Å.", "energy_eV": {"HSE06": 1645.539}, "of_which_Kumagai_Oba_correction_eV": 0, "nearest_atoms": ["Sc 0.00 0.00 0.00", "N 0.00 1.95 -0.63", "N 1.69 -0.98 -0.63", "N -1.69 -0.97 -0.63", "N 0.00 0.00 2.07"]}], "search": {"charges_tried": [-2, -1, 0, 1, 2], "r2SCAN_relaxations_in_the_small_cell": 225, "r2SCAN_relaxations_in_the_main_cell": 7, "HSE06_relaxations": 3}, "host_crystal": {"lattice": "relaxed in r²SCAN", "primitive_cell_Å": ["3.1830 0.0000 0.0000", "-1.5915 2.7566 0.0000", "0.0000 0.0000 5.1833"], "atoms_Å": ["Ga 0.0000 1.8377 0.0001", "Ga 1.5915 0.9189 2.5917", "N 0.0000 1.8377 1.9530", "N 1.5915 0.9189 4.5447"], "static_permittivity_in_r2SCAN_xx_yy_zz": [9.6, 9.6, 10.6], "supercells": {"small": {"atoms": 72, "nearest_image_Å": 9.9}, "main": {"atoms": 156, "nearest_image_Å": 12.6, "matrix": [[3, -1, 1], [-2, -3, 2], [1, -2, -2]], "k_point": [0.23, 0.27, 0.25]}, "large": {"atoms": 312, "nearest_image_Å": 16.4}}}, "run_times": ["search of many r²SCAN relaxations, four at a time, in the small cell, 5 runs (72 atoms): 246 to 754 s each on 16 vCPUs (AMD EPYC).", "r²SCAN relaxation, in the main cell, 8 runs: 49 to 144 s each on 8 vCPUs (AMD EPYC).", "HSE06 band edges, in the primitive cell (4 atoms): 11 s on 32 vCPUs (AMD EPYC).", "r²SCAN band edges, in the primitive cell, 2 runs (4 atoms): 6 to 9 s each on 32 vCPUs (AMD EPYC).", "HSE06 relaxation, in the main cell, 4 runs: 6 to 23 s each on one H100.", "r²SCAN relaxation, in the large cell: 58 s on 32 vCPUs (AMD EPYC).", "r²SCAN relaxation, in the large cell: 6 s on one H100."]}